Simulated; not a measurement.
{"series": "exchange with a surface group, as the crystal changes (reaction: GaCl₃(g) + H* → GaCl₂* + HCl(g); face: (110); cover of the other sites: H)", "what_changes": "the crystal", "about": "These values are gathered from the members' own records, and the series may have further members that aren't given here. A pair of members is compared in the methods that have both. The methods disagree on it if two put it in opposite orders, each by more than any stated margin, and it's otherwise too close to tell if one is within that margin. Signs are counted likewise. A percentage is null where the mean size is within the margin. Agreement between methods doesn't show that they're right.", "quantities": [{"quantity": "the barrier from the lowest earlier minimum on the surface to the saddle, in eV", "methods_and_checks": ["Plane-wave PAW DFT on slabs in the DFT code, with no zero-point terms. A learned potential proposed the structures, r²SCAN+rVV10 converged them, and any other method is a single point on those. This sort of step hasn't been checked against measurements. Where 17 of our saddles' energies from the gas were set against experiments, mostly for small molecules on silicon and metals, r²SCAN+rVV10 was off by 0.38 eV on average (70% of their mean size), and too low in 16. On the same structures the error was 0.30 eV (55%) in rev-vdW-DF2, 0.28 eV (51%) in RPBE. RPBE has no dispersion term, so can put a state that dispersion binds, as it does a large adsorbed molecule, far too high. The methods' agreement is therefore also counted without it. A value “on a cluster” is a hybrid's on the slab, corrected to the named method on a cluster that is cut from it, and so isn't independent of that hybrid's."], "members": [{"member": "Ge, at a surface Ge atom", "r²SCAN+rVV10": 1.37, "CCSD(T) on a cluster": 1.58, "HSE06-D3(BJ)": 1.37, "rev-vdW-DF2": 1.3, "RPBE": 1.38, "ωB97M-V": 1.62}, {"member": "Si, at a surface Si atom", "note": "Its own record lists a doubt.", "r²SCAN+rVV10": 1.45, "CCSD(T) on a cluster": 1.76, "HSE06-D3(BJ)": 1.49, "rev-vdW-DF2": 1.36, "RPBE": 1.52, "ωB97M-V": 1.77}], "agreement": {"margin": 0.03, "all methods but CCSD(T) on a cluster and RPBE": {"on_each_member's_sign": {"agree": 2, "disagree": 0}, "on_each_pair's_order": {"agree": 1, "disagree": 0}}, "all methods": {"on_each_member's_sign": {"agree": 2, "disagree": 0}, "on_each_pair's_order": {"agree": 1, "disagree": 0}}, "HSE06-D3(BJ) against r²SCAN+rVV10": {"on_each_member's_sign": {"agree": 2, "disagree": 0}, "on_each_pair's_order": {"agree": 1, "disagree": 0}, "mean_difference": 0.02, "mean_absolute_difference_as_percent_of_the_mean_size": 1.4, "mean_absolute_difference_in_changes_between_members_as_percent_of_their_mean_size": 50.0}, "rev-vdW-DF2 against r²SCAN+rVV10": {"on_each_member's_sign": {"agree": 2, "disagree": 0}, "on_each_pair's_order": {"agree": 1, "disagree": 0}, "mean_difference": -0.08, "mean_absolute_difference_as_percent_of_the_mean_size": 5.7, "mean_absolute_difference_in_changes_between_members_as_percent_of_their_mean_size": 25.0}, "ωB97M-V against r²SCAN+rVV10": {"on_each_member's_sign": {"agree": 2, "disagree": 0}, "on_each_pair's_order": {"agree": 1, "disagree": 0}, "mean_difference": 0.285, "mean_absolute_difference_as_percent_of_the_mean_size": 20.2, "mean_absolute_difference_in_changes_between_members_as_percent_of_their_mean_size": 87.5}, "CCSD(T) on a cluster against r²SCAN+rVV10": {"on_each_member's_sign": {"agree": 2, "disagree": 0}, "on_each_pair's_order": {"agree": 1, "disagree": 0}, "mean_difference": 0.26, "mean_absolute_difference_as_percent_of_the_mean_size": 18.4, "mean_absolute_difference_in_changes_between_members_as_percent_of_their_mean_size": 125.0}, "RPBE against r²SCAN+rVV10": {"on_each_member's_sign": {"agree": 2, "disagree": 0}, "on_each_pair's_order": {"agree": 1, "disagree": 0}, "mean_difference": 0.04, "mean_absolute_difference_as_percent_of_the_mean_size": 2.8, "mean_absolute_difference_in_changes_between_members_as_percent_of_their_mean_size": 75.0}}}, {"quantity": "the largest rise on the whole way from the reactants to the products, any desorption included, in eV", "methods_and_checks": ["Plane-wave PAW DFT on slabs in the DFT code, with no zero-point terms. A learned potential proposed the structures, r²SCAN+rVV10 converged them, and any other method is a single point on those. This sort of step hasn't been checked against measurements. Where 17 of our saddles' energies from the gas were set against experiments, mostly for small molecules on silicon and metals, r²SCAN+rVV10 was off by 0.38 eV on average (70% of their mean size), and too low in 16. On the same structures the error was 0.30 eV (55%) in rev-vdW-DF2, 0.28 eV (51%) in RPBE. RPBE has no dispersion term, so can put a state that dispersion binds, as it does a large adsorbed molecule, far too high. The methods' agreement is therefore also counted without it. A value “on a cluster” is a hybrid's on the slab, corrected to the named method on a cluster that is cut from it, and so isn't independent of that hybrid's."], "members": [{"member": "Ge, at a surface Ge atom", "r²SCAN+rVV10": 1.37, "CCSD(T) on a cluster": 1.58, "HSE06-D3(BJ)": 1.37, "rev-vdW-DF2": 1.3, "RPBE": 1.43, "ωB97M-V": 1.62}, {"member": "Si, at a surface Si atom", "note": "Its own record lists a doubt.", "r²SCAN+rVV10": 1.45, "CCSD(T) on a cluster": 1.76, "HSE06-D3(BJ)": 1.49, "rev-vdW-DF2": 1.36, "RPBE": 1.71, "ωB97M-V": 1.77}], "agreement": {"margin": 0.03, "all methods but CCSD(T) on a cluster and RPBE": {"on_each_member's_sign": {"agree": 2, "disagree": 0}, "on_each_pair's_order": {"agree": 1, "disagree": 0}}, "all methods": {"on_each_member's_sign": {"agree": 2, "disagree": 0}, "on_each_pair's_order": {"agree": 1, "disagree": 0}}, "HSE06-D3(BJ) against r²SCAN+rVV10": {"on_each_member's_sign": {"agree": 2, "disagree": 0}, "on_each_pair's_order": {"agree": 1, "disagree": 0}, "mean_difference": 0.02, "mean_absolute_difference_as_percent_of_the_mean_size": 1.4, "mean_absolute_difference_in_changes_between_members_as_percent_of_their_mean_size": 50.0}, "rev-vdW-DF2 against r²SCAN+rVV10": {"on_each_member's_sign": {"agree": 2, "disagree": 0}, "on_each_pair's_order": {"agree": 1, "disagree": 0}, "mean_difference": -0.08, "mean_absolute_difference_as_percent_of_the_mean_size": 5.7, "mean_absolute_difference_in_changes_between_members_as_percent_of_their_mean_size": 25.0}, "ωB97M-V against r²SCAN+rVV10": {"on_each_member's_sign": {"agree": 2, "disagree": 0}, "on_each_pair's_order": {"agree": 1, "disagree": 0}, "mean_difference": 0.285, "mean_absolute_difference_as_percent_of_the_mean_size": 20.2, "mean_absolute_difference_in_changes_between_members_as_percent_of_their_mean_size": 87.5}, "CCSD(T) on a cluster against r²SCAN+rVV10": {"on_each_member's_sign": {"agree": 2, "disagree": 0}, "on_each_pair's_order": {"agree": 1, "disagree": 0}, "mean_difference": 0.26, "mean_absolute_difference_as_percent_of_the_mean_size": 18.4, "mean_absolute_difference_in_changes_between_members_as_percent_of_their_mean_size": 125.0}, "RPBE against r²SCAN+rVV10": {"on_each_member's_sign": {"agree": 2, "disagree": 0}, "on_each_pair's_order": {"agree": 1, "disagree": 0}, "mean_difference": 0.16, "mean_absolute_difference_as_percent_of_the_mean_size": 11.3, "mean_absolute_difference_in_changes_between_members_as_percent_of_their_mean_size": 250.0}}}, {"quantity": "the saddle's energy from the gas, in eV", "methods_and_checks": ["Plane-wave PAW DFT on slabs in the DFT code, with no zero-point terms. A learned potential proposed the structures, r²SCAN+rVV10 converged them, and any other method is a single point on those. This sort of step hasn't been checked against measurements. Where 17 of our saddles' energies from the gas were set against experiments, mostly for small molecules on silicon and metals, r²SCAN+rVV10 was off by 0.38 eV on average (70% of their mean size), and too low in 16. On the same structures the error was 0.30 eV (55%) in rev-vdW-DF2, 0.28 eV (51%) in RPBE. RPBE has no dispersion term, so can put a state that dispersion binds, as it does a large adsorbed molecule, far too high. The methods' agreement is therefore also counted without it. A value “on a cluster” is a hybrid's on the slab, corrected to the named method on a cluster that is cut from it, and so isn't independent of that hybrid's."], "members": [{"member": "Ge, at a surface Ge atom", "r²SCAN+rVV10": 0.66, "CCSD(T) on a cluster": 0.95, "HSE06-D3(BJ)": 0.55, "rev-vdW-DF2": 0.65, "RPBE": 1.43, "ωB97M-V": 0.98}, {"member": "Si, at a surface Si atom", "note": "Its own record lists a doubt.", "r²SCAN+rVV10": 0.86, "CCSD(T) on a cluster": 1.18, "HSE06-D3(BJ)": 0.78, "rev-vdW-DF2": 0.82, "RPBE": 1.71, "ωB97M-V": 1.19}], "agreement": {"margin": 0.03, "all methods but CCSD(T) on a cluster and RPBE": {"on_each_member's_sign": {"agree": 2, "disagree": 0}, "on_each_pair's_order": {"agree": 1, "disagree": 0}}, "all methods": {"on_each_member's_sign": {"agree": 2, "disagree": 0}, "on_each_pair's_order": {"agree": 1, "disagree": 0}}, "HSE06-D3(BJ) against r²SCAN+rVV10": {"on_each_member's_sign": {"agree": 2, "disagree": 0}, "on_each_pair's_order": {"agree": 1, "disagree": 0}, "mean_difference": -0.095, "mean_absolute_difference_as_percent_of_the_mean_size": 12.5, "mean_absolute_difference_in_changes_between_members_as_percent_of_their_mean_size": 15.0}, "rev-vdW-DF2 against r²SCAN+rVV10": {"on_each_member's_sign": {"agree": 2, "disagree": 0}, "on_each_pair's_order": {"agree": 1, "disagree": 0}, "mean_difference": -0.025, "mean_absolute_difference_as_percent_of_the_mean_size": 3.3, "mean_absolute_difference_in_changes_between_members_as_percent_of_their_mean_size": 15.0}, "ωB97M-V against r²SCAN+rVV10": {"on_each_member's_sign": {"agree": 2, "disagree": 0}, "on_each_pair's_order": {"agree": 1, "disagree": 0}, "mean_difference": 0.325, "mean_absolute_difference_as_percent_of_the_mean_size": 42.8, "mean_absolute_difference_in_changes_between_members_as_percent_of_their_mean_size": 5.0}, "CCSD(T) on a cluster against r²SCAN+rVV10": {"on_each_member's_sign": {"agree": 2, "disagree": 0}, "on_each_pair's_order": {"agree": 1, "disagree": 0}, "mean_difference": 0.305, "mean_absolute_difference_as_percent_of_the_mean_size": 40.1, "mean_absolute_difference_in_changes_between_members_as_percent_of_their_mean_size": 15.0}, "RPBE against r²SCAN+rVV10": {"on_each_member's_sign": {"agree": 2, "disagree": 0}, "on_each_pair's_order": {"agree": 1, "disagree": 0}, "mean_difference": 0.81, "mean_absolute_difference_as_percent_of_the_mean_size": 106.6, "mean_absolute_difference_in_changes_between_members_as_percent_of_their_mean_size": 40.0}}}, {"quantity": "the adsorption energy, in eV", "methods_and_checks": ["Plane-wave PAW DFT on slabs in the DFT code, with no zero-point terms. A learned potential proposed the structures, r²SCAN+rVV10 converged them, and any other method is a single point on those. This sort of step hasn't been checked against measurements. Where 17 of our saddles' energies from the gas were set against experiments, mostly for small molecules on silicon and metals, r²SCAN+rVV10 was off by 0.38 eV on average (70% of their mean size), and too low in 16. On the same structures the error was 0.30 eV (55%) in rev-vdW-DF2, 0.28 eV (51%) in RPBE. RPBE has no dispersion term, so can put a state that dispersion binds, as it does a large adsorbed molecule, far too high. The methods' agreement is therefore also counted without it. A value “on a cluster” is a hybrid's on the slab, corrected to the named method on a cluster that is cut from it, and so isn't independent of that hybrid's."], "members": [{"member": "Ge, at a surface Ge atom", "r²SCAN+rVV10": -0.71, "CCSD(T) on a cluster": -0.63, "HSE06-D3(BJ)": -0.82, "rev-vdW-DF2": -0.65, "RPBE": 0.05, "ωB97M-V": -0.64}, {"member": "Si, at a surface Si atom", "note": "Its own record lists a doubt.", "r²SCAN+rVV10": -0.59, "CCSD(T) on a cluster": -0.58, "HSE06-D3(BJ)": -0.71, "rev-vdW-DF2": -0.54, "RPBE": 0.19, "ωB97M-V": -0.58}], "agreement": {"margin": 0.03, "all methods but CCSD(T) on a cluster and RPBE": {"on_each_member's_sign": {"agree": 2, "disagree": 0}, "on_each_pair's_order": {"agree": 1, "disagree": 0}}, "all methods": {"on_each_member's_sign": {"agree": 0, "disagree": 2}, "on_each_pair's_order": {"agree": 1, "disagree": 0}}, "HSE06-D3(BJ) against r²SCAN+rVV10": {"on_each_member's_sign": {"agree": 2, "disagree": 0}, "on_each_pair's_order": {"agree": 1, "disagree": 0}, "mean_difference": -0.115, "mean_absolute_difference_as_percent_of_the_mean_size": 17.7, "mean_absolute_difference_in_changes_between_members_as_percent_of_their_mean_size": 8.3}, "rev-vdW-DF2 against r²SCAN+rVV10": {"on_each_member's_sign": {"agree": 2, "disagree": 0}, "on_each_pair's_order": {"agree": 1, "disagree": 0}, "mean_difference": 0.055, "mean_absolute_difference_as_percent_of_the_mean_size": 8.5, "mean_absolute_difference_in_changes_between_members_as_percent_of_their_mean_size": 8.3}, "ωB97M-V against r²SCAN+rVV10": {"on_each_member's_sign": {"agree": 2, "disagree": 0}, "on_each_pair's_order": {"agree": 1, "disagree": 0}, "mean_difference": 0.04, "mean_absolute_difference_as_percent_of_the_mean_size": 6.2, "mean_absolute_difference_in_changes_between_members_as_percent_of_their_mean_size": 50.0}, "CCSD(T) on a cluster against r²SCAN+rVV10": {"on_each_member's_sign": {"agree": 2, "disagree": 0}, "on_each_pair's_order": {"agree": 1, "disagree": 0}, "mean_difference": 0.045, "mean_absolute_difference_as_percent_of_the_mean_size": 6.9, "mean_absolute_difference_in_changes_between_members_as_percent_of_their_mean_size": 58.3}, "RPBE against r²SCAN+rVV10": {"on_each_member's_sign": {"agree": 0, "disagree": 2}, "on_each_pair's_order": {"agree": 1, "disagree": 0}, "mean_difference": 0.77, "mean_absolute_difference_as_percent_of_the_mean_size": 118.5, "mean_absolute_difference_in_changes_between_members_as_percent_of_their_mean_size": 16.7}}}, {"quantity": "the reaction energy, in eV", "methods_and_checks": ["Plane-wave PAW DFT on slabs in the DFT code, with no zero-point terms. A learned potential proposed the structures, r²SCAN+rVV10 converged them, and any other method is a single point on those. This sort of step hasn't been checked against measurements. Where 17 of our saddles' energies from the gas were set against experiments, mostly for small molecules on silicon and metals, r²SCAN+rVV10 was off by 0.38 eV on average (70% of their mean size), and too low in 16. On the same structures the error was 0.30 eV (55%) in rev-vdW-DF2, 0.28 eV (51%) in RPBE. RPBE has no dispersion term, so can put a state that dispersion binds, as it does a large adsorbed molecule, far too high. The methods' agreement is therefore also counted without it. A value “on a cluster” is a hybrid's on the slab, corrected to the named method on a cluster that is cut from it, and so isn't independent of that hybrid's."], "members": [{"member": "Ge, at a surface Ge atom", "r²SCAN+rVV10": 0.08, "CCSD(T) on a cluster": 0.03, "HSE06-D3(BJ)": -0.13, "rev-vdW-DF2": -0.01, "RPBE": 0.38, "ωB97M-V": 0.07}, {"member": "Si, at a surface Si atom", "note": "Its own record lists a doubt.", "r²SCAN+rVV10": 0.28, "CCSD(T) on a cluster": 0.23, "HSE06-D3(BJ)": 0.07, "rev-vdW-DF2": 0.19, "RPBE": 0.59, "ωB97M-V": 0.26}], "agreement": {"margin": 0.03, "all methods but CCSD(T) on a cluster and RPBE": {"on_each_member's_sign": {"agree": 1, "disagree": 1}, "on_each_pair's_order": {"agree": 1, "disagree": 0}}, "all methods": {"on_each_member's_sign": {"agree": 1, "disagree": 1}, "on_each_pair's_order": {"agree": 1, "disagree": 0}}, "HSE06-D3(BJ) against r²SCAN+rVV10": {"on_each_member's_sign": {"agree": 1, "disagree": 1}, "on_each_pair's_order": {"agree": 1, "disagree": 0}, "mean_difference": -0.21, "mean_absolute_difference_as_percent_of_the_mean_size": 116.7, "mean_absolute_difference_in_changes_between_members_as_percent_of_their_mean_size": 0.0}, "rev-vdW-DF2 against r²SCAN+rVV10": {"on_each_member's_sign": {"agree": 1, "disagree": 0, "too_close_to_tell": 1}, "on_each_pair's_order": {"agree": 1, "disagree": 0}, "mean_difference": -0.09, "mean_absolute_difference_as_percent_of_the_mean_size": 50.0, "mean_absolute_difference_in_changes_between_members_as_percent_of_their_mean_size": 0.0}, "ωB97M-V against r²SCAN+rVV10": {"on_each_member's_sign": {"agree": 2, "disagree": 0}, "on_each_pair's_order": {"agree": 1, "disagree": 0}, "mean_difference": -0.015, "mean_absolute_difference_as_percent_of_the_mean_size": 8.3, "mean_absolute_difference_in_changes_between_members_as_percent_of_their_mean_size": 5.0}, "CCSD(T) on a cluster against r²SCAN+rVV10": {"on_each_member's_sign": {"agree": 1, "disagree": 0, "too_close_to_tell": 1}, "on_each_pair's_order": {"agree": 1, "disagree": 0}, "mean_difference": -0.05, "mean_absolute_difference_as_percent_of_the_mean_size": 27.8, "mean_absolute_difference_in_changes_between_members_as_percent_of_their_mean_size": 0.0}, "RPBE against r²SCAN+rVV10": {"on_each_member's_sign": {"agree": 2, "disagree": 0}, "on_each_pair's_order": {"agree": 1, "disagree": 0}, "mean_difference": 0.305, "mean_absolute_difference_as_percent_of_the_mean_size": 169.4, "mean_absolute_difference_in_changes_between_members_as_percent_of_their_mean_size": 5.0}}}]}